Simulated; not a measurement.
{"formula": "CuHgSeBr", "space_group": "Pmma", "property": "point defect", "of": {"defect": "Co on Cu's site"}, "method": {"name": "r²SCAN+rVV10 supercell at one k-point, searched from several starting structures in PBEsol, corrected for its size, and set against HSE06's band edges", "program": "VASP 6.6.1, with our DFT code for the band edges and the permittivity, and pydefect 0.10.1 for the correction", "known_error": "Twenty-nine levels of Ti to Cu, nearly all in tetrahedral semiconductors, were 0.2 eV from measured ones on average, but both in gaps of over 3.5 eV were 0.8 too high; formation energies were 0.5 eV off for Schottky and Frenkel pairs, nearly all in halides, and a like calculation of neutral oxygen vacancies was 0.8 eV off."}, "notes": ["Charges from +4 to −4 were calculated, in a supercell of 48 atoms whose images lie 9.6 Å apart. There, at one mean-value k-point, away from Γ, VASP relaxed 53 defect structures with PBEsol, and then, with r²SCAN+rVV10, the best at each charge that the defect held. A relaxation stops, often at its first step in the second functional, once it is predicted to gain under 4 meV more in the first or 8 meV in the second, and that gain is counted. One that runs out of steps may have up to 50 meV left. The size correction (after Kumagai and Oba) uses a static permittivity of 9.1 to 13.5 by axis.", "Only the nearest neighbours are listed, so longer bonds may be left out.", "The remaining notes are on the crystal's structure and ground state.", "r²SCAN binds monovalent Cu in halides too weakly against divalent Cu and the metal, by 0.3 to 0.5 eV for each Cu atom in our tests against measurement. So it makes the real CuCl, CuBr and CuI unstable, and halides with less Cu too stable.", "r²SCAN+rVV10 puts Cu's and Ag's filled d levels too high, so such a compound's gap is typically 0.6 to 1.1 eV too narrow, and can close."], "caution": "Some of these results are doubtful; see the notes after them.", "structure": {"cell": {"a": 9.883, "b": 4.264, "c": 9.631}, "sites": [["Cu", "4i", 0.1109, 0, 0.279], ["Hg", "2b", 0, 0.5, 0], ["Hg", "2f", 0.25, 0.5, 0.7152], ["Se", "4j", -0.004, 0.5, 0.7399], ["Br", "2e", 0.25, 0, 0.0486], ["Br", "2e", 0.25, 0, 0.4878]], "relaxed_in": "r²SCAN+rVV10", "starting_structure": "a measured one from the Crystallography Open Database"}, "values": {"stable_charges": null, "transition_levels": null, "formation_energy_with_fermi_level_at_valence_band_top_eV": null, "formation_energy_with_fermi_level_in_mid_gap_eV": null}, "ground_state": {"method": "r²SCAN+rVV10", "program": "our DFT code", "energy_above_hull_meV_per_atom": 23, "magnetic_order": "none"}, "notes_on_the_results": {"notes": ["The band edges are HSE06's, by our DFT code, 1.8 eV apart. Aligned by the mean electrostatic potential, HSE06's valence-band top lies 0.74 eV below r²SCAN+rVV10's, and its conduction-band bottom 0.21 eV above r²SCAN+rVV10's, whose gap is 0.86 eV with the supercell's settings. These values leave out spin–orbit coupling, which hardly changes the ground state's gap. Unless it is said below, a deep level stays put while those edges move, so its depth changes by that edge's shift.", "The defect's levels aren't settled, since at a charge of −4 the whole cell rearranged. Started from the same rearrangement, the perfect supercell gains nothing that matters in PBEsol, so the rearrangement is the defect's own, and reaches too far for this cell.", "The study goes on without counting those runs of the defect, so none of the numbers below is settled. As the Fermi level rises through the gap, the defect's charge goes from +1 to 0, then −2. (+1/0) lies 1.10 eV above the valence-band top and 0.72 eV below the conduction-band bottom. (0/−2) lies 1.75 eV above the valence-band top and 0.07 eV below the conduction-band bottom. It takes more than one electron at once (negative U), and there the charge −1 lies 0.23 eV higher.", "At a charge of +1, with three unpaired electrons and 86% of the atoms' spin on one Co, it has 2 Br at 2.40 to 2.45 Å, 2 Se at 2.42 Å and 1 Cu at 2.87 Å, where Cu had 2 Se at 2.39 Å, 2 Br at 2.44 to 2.61 Å and 1 Cu at 2.75 Å. At a charge of 0, with two unpaired electrons and 93% of the atoms' spin on one Co, it has 2 Br at 2.37 to 2.56 Å, 2 Se at 2.41 Å and 1 Cu at 2.62 Å, where Cu had 2 Se at 2.39 Å, 2 Br at 2.44 to 2.61 Å and 1 Cu at 2.75 Å, and lies 0.3 Å off the site. At a charge of −2, with two unpaired electrons and 92% of the atoms' spin on one Co, it has 2 Se at 2.41 Å, 2 Hg at 2.53 Å and 1 Br at 2.59 Å, where Cu had 2 Se at 2.39 Å, 2 Br at 2.44 to 2.61 Å and 1 Cu at 2.75 Å (of which 1 Cu is now 3.95 Å away and 1 Br is now 3.72 Å away), and lies 1.1 Å off the site, and 2 Hg atoms have moved 0.7 Å off their sites.", "Formation energy, not settled: 0.80 eV with the Fermi level in mid-gap (−0.11 eV at the valence-band top and 0.85 eV at the conduction-band bottom), with chemical potentials, counted from the elements at 0 K, of −0.51 eV for Co and −0.03 eV for Cu, in equilibrium with solid Cu₃Br₄ from OQMD, solid HgBr from the Materials Project, solid Cu₃Se₂ from the Materials Project, solid Hg₃Se₂Br₂ from the Materials Project and solid CoBr₂ from the Materials Project. By these energies the crystal can't form from Br₂ at 1000 K and 1 bar (−1.08 eV for Br), so, of the growths that its competing phases allow, the one that needs the least of that gas is taken, whether or not it is the best. Where the energy is below zero, the defect would form until it had moved the Fermi level. These energies put the crystal 23 meV per atom above its competing phases of other formulas, which is within the functional's error, so it is taken as level with them, which narrows the chemical potentials' range or fixes them.", "At a charge of 0 the defect can capture a hole from the valence-band top, which frees 1.10 eV. Its luminescence isn't settled, since its levels aren't, so these numbers are only for information. The atoms then move, by 5.5 amu^½ Å in mass-weighted distance, and give 0.32 eV to phonons, so the emission peaks at 0.78 eV. Of that relaxation, 0.09 eV is the correction for the cell's size, mostly for the ions' polarisation beyond it. The motion and its forces are only those within the cell. By the forces that set off that motion, the phonons' mean energy is 13 meV, and so the Huang–Rhys factor is 25. That makes the band 0.15 eV wide at half its height in the cold, and 0.31 eV at 300 K. The two states' parabolas cross 0.47 eV up, which is the classical barrier to capture without light. Any error in HSE06's gap passes into these energies.", "At a charge of −4 at least one starting structure didn't settle, or rearranged the whole cell, and is left out. Where Co has a partly filled d or f shell, its levels are less sure, since r²SCAN misplaces such a shell. At a charge of +2 a state with two unpaired electrons lay lowest in PBEsol, but had some of its charge in a band. So the one that was kept, with no unpaired electrons, may be an excited state, and that charge more stable than it seems. That near the conduction-band bottom, and at so high a charge, (0/−2) may not lie in the gap at all, given the error of the correction for the cell's size.", "These further numbers aren't settled. Another state at a charge of −4 isn't counted, since the whole cell rearranged. If it is counted, then by r²SCAN+rVV10's own states, at +2, +1, 0, −1, −2, −3 and −4, the uncounted state at a charge of −4 misses being stable by 1.67 eV."]}, "run_times": {"this_property": ["Our DFT code, r²SCAN single point, 2 runs (16 atoms): 16 s (24 k-points) and 31 s (108 k-points) on 4 vCPUs (AMD EPYC).", "Our DFT code, r²SCAN single point with band energies (16 atoms, 72 k-points, bands at 81 k-points): 34 s on 16 vCPUs (AMD EPYC).", "Our DFT code, r²SCAN single point with band energies (16 atoms, 72 k-points, bands at 4 k-points): 26 s on 4 vCPUs (AMD EPYC).", "Our DFT code, HSE06 single point with band energies (16 atoms, 63 k-points, bands at 2 k-points): 2.1 min on 32 vCPUs (AMD EPYC).", "Our DFT code, r²SCAN single point with band energies (16 atoms, 63 k-points, bands at 4 k-points): 15 s on 4 vCPUs (AMD EPYC).", "Our DFT code, r²SCAN DFPT Γ-point phonons, permittivity and Born charges with their ground state (16 atoms, 72 k-points, further k-points of its own for the field's response): 3.1 min on 16 vCPUs (AMD EPYC).", "pydefect, finite-size charge corrections, 58 runs: 2 to 3 s each on 4 vCPUs, summing to 2.3 min.", "Its runs, timed or not, include those on the perfect crystal, and any on an element, but not those behind its hull of competing phases."]}}